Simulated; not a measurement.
{"formula": "CdO", "space_group": "Fm-3m", "property": "point defect", "of": {"defect": "Cl on O's site"}, "method": {"name": "r²SCAN supercell at one k-point, searched from several starting structures in PBEsol, relaxed in VASP, given its energies by single points in our DFT code, corrected for its size, and set against HSE06's band edges, with VASP's changes of energy in a larger supercell of 128 atoms", "program": "VASP 6.6.1 for the supercells' structures, with our DFT code for their energies, our DFT code for the band edges and the permittivity, and pydefect 0.10.1 for the correction", "known_error": "Twenty donors' levels were 0.15 eV from measured ones on average, but the seven deeper than 0.1 eV were 0.4 off and the worst 1.4; formation energies were 0.5 eV off for Schottky and Frenkel pairs, nearly all in halides, and a like calculation of neutral oxygen vacancies was 0.8 eV off; those tests had no larger supercell and no host whose gap r²SCAN closes. All those tests but the oxygen vacancies' had VASP's energies for the supercells, and not our DFT code's. The cells weren't relaxed again in our DFT code, which would usually change the energies only slightly."}, "notes": ["The remaining notes are on the crystal's structure and ground state.", "The gap of an oxide of Zn, Cd, In or tetravalent Sn in r²SCAN is often half the real one."], "caution": "Some of these results are doubtful; see the notes after them.", "values": {"host_band_gap_eV": 0.9, "stable_charges": [1, 0], "further_charges_may_be_stable": true, "transition_levels": [{"charges": "+1/0", "above_valence_band_eV": 0.89, "below_conduction_band_eV": 0.01, "kind": "shallow donor"}], "formation_energy_with_fermi_level_at_valence_band_top_eV": {"+1": -0.69, "0": 0.21}, "formation_energy_with_fermi_level_in_mid_gap_eV": -0.24, "growth_for_these_energies": {"favours_the_defect": "most", "chemical_potentials_from_elements_at_0_K_eV": {"Cl": -2.08, "O": -2.51}, "in_equilibrium_with": ["elemental Cd", "solid Cd₃O₂Cl₂ from the Materials Project"]}}, "structure": {"cell": {"a": 4.706}, "sites": [["Cd", "4a", 0, 0, 0], ["O", "4b", 0.5, 0.5, 0.5]], "relaxed_in": "r²SCAN", "starting_structure": "a measured one from the Crystallography Open Database"}, "ground_state": {"method": "r²SCAN", "program": "our DFT code", "energy_above_hull_meV_per_atom": 0, "magnetic_order": "none"}, "notes_on_the_results": {"notes": ["Charges from +1 to −1 were calculated, in a supercell of 54 atoms whose images lie 10.0 Å apart. There, at one mean-value k-point, away from Γ, VASP relaxed nine defect structures with PBEsol, and then, with r²SCAN, the best at each charge that the defect held. A relaxation stops, often at its first step in the second functional, once it is predicted to gain under 4 meV more in the first or 8 meV in the second, and that gain is counted. One that runs out of steps may have up to 50 meV left. The size correction (after Kumagai and Oba) uses a static permittivity of 17.4. That permittivity may not be converged.", "Aligned by the mean electrostatic potential, HSE06's valence-band top lies 0.71 eV below r²SCAN's, and its conduction-band bottom 0.13 eV above r²SCAN's, whose gap is 0.06 eV with the supercell's settings. Unless it is said below, a deep level stays put while those edges move, so its depth changes by that edge's shift.", "The formation energies and levels are from single points in our DFT code with r²SCAN, at the same k-point, on the structures that VASP relaxed: the perfect cell's and the defect's at a charge of +1. The elements' energies are our DFT code's too, as the chemical potentials are. The structures, the spins, the orbitals that decide which states count, the band masses and the changes in the larger supercell are VASP's. So are r²SCAN's own gap and band edges above.", "With r²SCAN, VASP also relaxed the states that are stable or nearly so in a larger supercell, of 128 atoms whose images lie 13.3 Å apart, and corrected them likewise. That changed their energies by −0.06 eV at +1. The results include those changes, while the structures and any other state's energy are the first cell's. Counting from the valence-band top, the first cell alone gave (+1/0) shallow, under 0.01 eV from the conduction-band bottom by a hydrogen-like model.", "The level (+1/0) is shallow: no deeper state of its electron was found by a search that began in PBEsol, and a hydrogen-like model with a calculated band mass of 0.15 free-electron masses binds it by under 0.01 eV.", "At a charge of +1, it has 6 Cd at 2.56 Å, where O had 6 Cd at 2.35 Å.", "At a charge of −1 the extra electrons spread widely from each of the search's usual starting structures that settled in PBEsol, whose conduction band lies too low. So three distorted starting structures were relaxed again at a k-point where that band lies 1.19 eV higher. None gave a settled structure with those electrons localised in the gap. A DX centre isn't ruled out.", "Cl₂ and O₂ are taken as no richer than at 1000 K and 1 bar, and all else is at 0 K. With the Fermi level less than 0.69 eV above the valence-band top its energy is below zero, so it would form until it had pushed the Fermi level back.", "With so narrow a gap in r²SCAN the bands are far from parabolic, so the band mass is rough, and so is a shallow level's depth. Only the nearest neighbours are listed, so longer bonds may be left out.", "The remaining notes are on the crystal's structure and ground state.", "Learned potentials relaxed some other structures of this formula and put them higher, and DFT didn't calculate them, so one may still be lower."]}, "run_times": {"this_property": ["Our DFT code, r²SCAN single point, 4 runs: from 4 s (2 atoms, 7×7×7 k-mesh) to 29 s (54 atoms, 1 k-point, charged cell) on 4 vCPUs, summing to 43 s.", "Our DFT code, r²SCAN single point with band energies, 3 runs (2 atoms): from 6 s (10×10×10 k-mesh, bands at 5 k-points) to 7 s (10×10×10 k-mesh, bands at 146 k-points) on 4 vCPUs (Intel Xeon), summing to 19 s.", "Our DFT code, HSE06 single point (2 atoms, 8×8×8 k-mesh): 4 s on 16 vCPUs (AMD EPYC).", "Our DFT code, r²SCAN DFPT Γ-point phonons, permittivity and Born charges with their ground state (2 atoms, 10×10×10 k-mesh, further k-points of its own for the field's response): 27 s on 4 vCPUs (Intel Xeon).", "pydefect, finite-size charge corrections, 9 runs: 2 to 3 s each on 4 vCPUs, summing to 24 s.", "Its runs, timed or not, include those on the perfect crystal, and any on an element, but not those behind its hull of competing phases."]}}